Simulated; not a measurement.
{"formula": "LiFePO4", "space_group": "Pnma", "property": "formation and cohesive energy", "units": {"formation energy": "eV per atom", "cohesive energy": "eV per atom"}, "notes": ["The measured volume is a single paper's, mostly at room temperature, and other papers' can differ from it by 1 or 2%.", "These energies are for 0 K, without zero-point motion, and without spin–orbit coupling unless their method names it.", "The starting structure is a measured one from the Crystallography Open Database, with 28 atoms in the primitive cell.", "The ground states with a U are in r²SCAN+U (U = 2.5 eV on Fe) and PBE+U (U = 3.5 eV on Fe).", "Each ground state has the lowest of a few collinear magnetic orders, which needn't be the real crystal's.", "A method without structure_from relaxed the crystal itself. Its time sums all of its runs on this crystal, with any search of magnetic orders. A method with structure_from starts from that ground state, whose runs its time leaves out, and so does one with relaxed_again_from, which then relaxes the crystal by its own method. Runs on elements and free atoms, which many crystals share, are mostly left out too. Machines differ, so like runs' times can differ severalfold. K-points are counted before symmetry."], "caution": "Some of these results are doubtful; see the notes after them.", "calculated": {"the local density approximation": [{"method": "LDA", "program": "our DFT code", "notes": ["The ground state's runs didn't search the filling of the open d or f shell, so a state of lower energy, perhaps with a gap, may have been missed.", "Its PAW files were made for PBE, and in tests two programs' LDA formation energies typically differed by 0.01 eV per atom, and by 0.02 in oxides."], "values": {"formation energy": -2.149}, "magnetic_order": "antiferromagnetic", "vCPU_hours": 11, "longest_run": "Our DFT code, LDA relaxation (56 atoms, 75 k-points, spin-polarised, 6 steps): 16 min on 16 vCPUs (Intel Xeon)", "notes_on_the_results": {"notes": ["Its formation energy is from bcc Li (space group Im-3m), hcp Fe (space group P6_3/mmc; LDA puts this form 160 meV per atom lower than bcc Fe), black P (space group Cmce; measured enthalpies usually start from red P or else from white P, which lies higher) and O₂ molecules."]}}], "GGAs": [{"method": "BLYP", "program": "our DFT code", "values": {"formation energy": -2.002}, "magnetic_order": "antiferromagnetic", "vCPU_hours": 2.4, "longest_run": "Our DFT code, BLYP single point (28 atoms, 40 k-points, spin-polarised, light settings): 2.5 min on 4 vCPUs (Intel Xeon)"}, {"method": "PBE", "program": "VASP 6.6.1", "values": {"formation energy": -1.932}, "magnetic_order": "antiferromagnetic"}, {"method": "PBE", "program": "our DFT code", "values": {"formation energy": -1.926}, "magnetic_order": "antiferromagnetic", "vCPU_hours": 3.0, "longest_run": "Our DFT code, PBE relaxation (28 atoms, 72 k-points, spin-polarised, 6 steps): 2.5 min on 16 vCPUs (Intel Xeon)"}, {"method": "PBEsol", "program": "our DFT code", "values": {"formation energy": -1.965}, "magnetic_order": "antiferromagnetic", "vCPU_hours": 3.2, "longest_run": "Our DFT code, PBEsol single point with band energies (28 atoms, 140 k-points, bands at 108 k-points, spin-polarised): 2.6 min on 16 vCPUs (Intel Xeon)", "notes_on_the_results": {"notes": ["Its formation energy is from bcc Li (space group Im-3m), hcp Fe (space group P6_3/mmc, antiferromagnetic in PBEsol, unlike the real metal; PBEsol puts this form 37 meV per atom lower than bcc Fe), black P (space group Cmce; measured enthalpies usually start from red P or else from white P, which lies higher) and O₂ molecules."]}}, {"method": "PBEsol", "program": "VASP 6.6.1", "values": {"formation energy": -1.972}, "magnetic_order": "antiferromagnetic", "notes_on_the_results": {"notes": ["Its formation energy is from bcc Li (space group Im-3m), hcp Fe (space group P6_3/mmc, antiferromagnetic in PBEsol, unlike the real metal; PBEsol puts this form 36 meV per atom lower than bcc Fe), black P (space group Cmce; measured enthalpies start from red P or else from white P, which lies higher) and O₂ molecules."]}}, {"method": "revPBE", "program": "our DFT code", "values": {"formation energy": -1.808}, "magnetic_order": "antiferromagnetic", "vCPU_hours": 1.8, "longest_run": "Our DFT code, revPBE single point (28 atoms, 40 k-points, spin-polarised, light settings): 74 s on 4 vCPUs (Intel Xeon)"}, {"method": "RPBE", "program": "our DFT code", "values": {"formation energy": -1.806}, "magnetic_order": "antiferromagnetic", "vCPU_hours": 2.3, "longest_run": "Our DFT code, RPBE relaxation (28 atoms, 90 k-points, spin-polarised, 9 steps): 2.5 min on 16 vCPUs (Intel Xeon)"}], "GGAs with dispersion forces": [{"method": "BEEF-vdW", "program": "VASP 6.6.1", "values": {"formation energy": -1.984}, "magnetic_order": "antiferromagnetic"}, {"method": "optB88-vdW", "program": "VASP 6.6.1", "values": {"formation energy": -2.115}, "magnetic_order": "antiferromagnetic"}, {"method": "PBE+D3", "program": "our DFT code", "caution": "Some of these results are doubtful; see the notes after them.", "values": {"formation energy": -1.999}, "magnetic_order": "antiferromagnetic", "vCPU_hours": 4.8, "longest_run": "Our DFT code, PBE+D3 relaxation (28 atoms, 90 k-points, spin-polarised, 21 steps): 6.9 min on 16 vCPUs (Intel Xeon)"}, {"method": "rev-vdW-DF2", "program": "VASP 6.6.1", "values": {"formation energy": -2.038}, "magnetic_order": "antiferromagnetic"}, {"method": "revPBE+D3", "program": "our DFT code", "caution": "Some of these results are doubtful; see the notes after them.", "values": {"formation energy": -1.951}, "magnetic_order": "antiferromagnetic", "vCPU_hours": 4.5, "longest_run": "Our DFT code, revPBE+D3 relaxation (28 atoms, 90 k-points, spin-polarised, 22 steps): 7.6 min on 16 vCPUs (Intel Xeon)"}, {"method": "rVV10", "program": "VASP 6.6.1", "values": {"formation energy": -2.047}, "magnetic_order": "antiferromagnetic"}, {"method": "vdW-DF-cx", "program": "VASP 6.6.1", "values": {"formation energy": -1.997}, "magnetic_order": "antiferromagnetic"}, {"method": "vdW-DF2", "program": "VASP 6.6.1", "values": {"formation energy": -2.126}, "magnetic_order": "antiferromagnetic"}, {"method": "vdW-DF3-opt2", "program": "VASP 6.6.1", "values": {"formation energy": -2.065}, "magnetic_order": "antiferromagnetic"}], "meta-GGAs": [{"method": "LAK", "program": "VASP 6.6.1", "values": {"formation energy": -2.28}, "magnetic_order": "antiferromagnetic"}, {"method": "MS2", "program": "VASP 6.6.1", "values": {"formation energy": -2.07}, "magnetic_order": "antiferromagnetic"}, {"method": "r²SCAN", "program": "our DFT code", "values": {"formation energy": -2.219, "cohesive energy": 5.22}, "magnetic_order": "antiferromagnetic", "vCPU_hours": 2.3, "longest_run": "Our DFT code, r²SCAN single point with band energies (28 atoms, 140 k-points, bands at 74 k-points, spin-polarised): 88 s on 16 vCPUs (AMD EPYC)"}, {"method": "r²SCAN", "program": "VASP 6.6.1", "values": {"formation energy": -2.226, "cohesive energy": 5.21}, "magnetic_order": "antiferromagnetic"}, {"method": "r²SCAN", "program": "ABINIT 10.8.3", "notes": ["With this program's PAW files, the formation energies of some oxides, nitrides and fluorides lay 0.04 to 0.07 eV per atom from another program's in tests."], "values": {"formation energy": -2.192}, "magnetic_order": "antiferromagnetic"}, {"method": "r²SCAN+D3", "program": "our DFT code", "caution": "Some of these results are doubtful; see the notes after them.", "values": {"formation energy": -2.257}, "magnetic_order": "antiferromagnetic", "vCPU_hours": 4.1, "longest_run": "Our DFT code, r²SCAN+D3 relaxation (28 atoms, 36 k-points, spin-polarised, 23 steps): 6.1 min on 16 vCPUs (AMD EPYC)"}, {"method": "r²SCAN+D4", "program": "our DFT code", "values": {"formation energy": -2.261}, "magnetic_order": "antiferromagnetic", "vCPU_hours": 3.6, "longest_run": "Our DFT code, r²SCAN+D4 relaxation (28 atoms, 36 k-points, spin-polarised, 9 steps): 2.7 min on 16 vCPUs (Intel Xeon)"}, {"method": "r²SCAN+rVV10", "program": "our DFT code", "values": {"formation energy": -2.254, "cohesive energy": 5.32}, "magnetic_order": "antiferromagnetic", "vCPU_hours": 3.8, "longest_run": "Our DFT code, r²SCAN+rVV10 single point with band energies (28 atoms, 140 k-points, bands at 73 k-points, spin-polarised): 3.3 min on 16 vCPUs (Intel Xeon)"}], "functionals with a Hubbard U": [{"method": "PBE+U", "program": "our DFT code", "is_fitted_to_such_measurements": true, "notes": ["The reference energies of O₂, F₂, Cl₂ and each metal with a U, and most values of U, were fitted to measured formation enthalpies, which may have included this crystal's."], "values": {"formation energy": -2.388}, "magnetic_order": "antiferromagnetic", "vCPU_hours": 3.0, "longest_run": "Our DFT code, PBE+U relaxation (28 atoms, 36 k-points, spin-polarised, 9 steps): 2.8 min on 16 vCPUs (Intel Xeon)", "notes_on_the_results": {"notes": ["Its formation energy is from bcc Li (space group Im-3m), Fe's fitted energy, black P (space group Cmce; measured enthalpies usually start from red P or else from white P, which lies higher) and O₂'s fitted energy."]}}, {"method": "r²SCAN+U", "program": "our DFT code", "is_fitted_to_such_measurements": true, "notes": ["The reference energies of O₂, F₂, Cl₂ and each metal with a U, and most values of U, were fitted to measured formation enthalpies, which may have included this crystal's."], "values": {"formation energy": -2.363}, "magnetic_order": "antiferromagnetic", "vCPU_hours": 3.5, "longest_run": "Our DFT code, r²SCAN+U relaxation (28 atoms, 36 k-points, spin-polarised, 8 steps): 2.6 min on 16 vCPUs (Intel Xeon)", "notes_on_the_results": {"notes": ["Its formation energy is from bcc Li (space group Im-3m), Fe's fitted energy, black P (space group Cmce; measured enthalpies usually start from red P or else from white P, which lies higher) and O₂'s fitted energy."]}}], "hybrid functionals": [{"method": "B3LYP", "program": "our DFT code", "values": {"formation energy": -2.327}, "magnetic_order": "antiferromagnetic", "vCPU_hours": 15, "longest_run": "Our DFT code, B3LYP relaxation (28 atoms, 16 k-points, spin-polarised, 5 steps): 18 min on 16 vCPUs (Intel Xeon)"}, {"method": "HSE06", "program": "our DFT code", "values": {"formation energy": -2.272}, "magnetic_order": "antiferromagnetic", "vCPU_hours": 13, "longest_run": "Our DFT code, HSE06 relaxation (28 atoms, 16 k-points, spin-polarised, 5 steps): 12 min on 16 vCPUs (AMD EPYC)"}, {"method": "HSE06+D3", "program": "our DFT code", "caution": "Some of these results are doubtful; see the notes after them.", "values": {"formation energy": -2.311}, "magnetic_order": "antiferromagnetic", "vCPU_hours": 17, "longest_run": "Our DFT code, HSE06+D3 relaxation (28 atoms, 16 k-points, spin-polarised, 5 steps): 15 min on 16 vCPUs (AMD EPYC)"}, {"method": "HSEsol", "program": "our DFT code", "values": {"formation energy": -2.32}, "magnetic_order": "antiferromagnetic", "vCPU_hours": 21, "longest_run": "Our DFT code, HSEsol relaxation (28 atoms, 16 k-points, spin-polarised, 5 steps): 34 min on 16 vCPUs (Intel Xeon)"}, {"method": "PBE0", "program": "our DFT code", "values": {"formation energy": -2.28}, "magnetic_order": "antiferromagnetic", "vCPU_hours": 17, "longest_run": "Our DFT code, PBE0 relaxation (28 atoms, 16 k-points, spin-polarised, 5 steps): 18 min on 16 vCPUs (Intel Xeon)"}, {"method": "r²SCAN0", "program": "our DFT code", "values": {"formation energy": -2.463}, "magnetic_order": "antiferromagnetic", "vCPU_hours": 16, "longest_run": "Our DFT code, r²SCAN0 relaxation (28 atoms, 16 k-points, spin-polarised, 6 steps): 15 min on 16 vCPUs (AMD EPYC)"}, {"method": "r²SCANh", "program": "our DFT code", "values": {"formation energy": -2.322}, "magnetic_order": "antiferromagnetic", "vCPU_hours": 12, "longest_run": "Our DFT code, r²SCANh relaxation (28 atoms, 16 k-points, spin-polarised, 5 steps): 12 min on 16 vCPUs (Intel Xeon)"}]}, "without_a_value": [{"methods": ["AM05 in VASP"], "why": "It ran, and gave no value of this that we count. Its report says: Elemental O couldn't be calculated in AM05, so there is no formation energy."}, {"methods": ["optB86b-vdW in VASP"], "why": "It ran, and gave no value of this that we count. Its report says: Elemental Fe couldn't be calculated in optB86b-vdW, so there is no formation energy."}, {"methods": ["SCAN in VASP"], "why": "Our set-up doesn't run it."}, {"methods": ["revTPSS in VASP"], "why": "Our set-up doesn't run it."}, {"methods": ["r²SCAN-L in VASP"], "why": "Our set-up doesn't run it."}, {"methods": ["OFR2 in VASP"], "why": "Our set-up doesn't run it."}], "notes_on_the_results": {"notes_on_several_methods": [{"methods": ["BLYP", "PBE", "revPBE", "PBE+D3", "revPBE+D3", "vdW-DF2", "MS2", "r²SCAN in our DFT code", "r²SCAN+D3", "r²SCAN+D4", "r²SCAN+rVV10", "r²SCAN0", "r²SCANh"], "note": "Its formation energy is from bcc Li (space group Im-3m), ferromagnetic bcc Fe (space group Im-3m), black P (space group Cmce; measured enthalpies usually start from red P or else from white P, which lies higher) and O₂ molecules."}, {"methods": ["PBE+D3", "revPBE+D3", "r²SCAN+D3", "HSE06+D3"], "note": "D3's coefficients change steeply with this crystal's size, which may have given it a false cell, energy, modulus or magnetic order."}]}}